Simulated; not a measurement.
{"formula": "VAl10", "space_group": "Fd-3m", "property": "surface energy and work function", "of": {"face": "(1 1 0)", "terminations": ["2 Al, with 2 Al (out of 5 Al) at 0.98 Å and VAl5 at 2.40 Å beneath it as cut", "3 Al (out of 5 Al), with VAl at 1.19 Å beneath it as cut"]}, "method": {"name": "r²SCAN on a slab", "program": "dft", "known_error": "In our r²SCAN tests, work functions were 0.2 eV too low on average and up to 0.7 (37 faces of 16 crystals), and five elements' mean surface energies within 21% of measurement; compounds' are untested."}, "notes": ["The surface stress is rough: in our test on one face of a metal, it went from 0.8 to 1.9 N/m with the mesh and the thickness.", "The cut isn't flat, but goes round some atoms.", "The cut breaks 41.3 Al–Al (2.65 to 3.05 Å) and 4.1 V–Al (2.54 Å) bonds per nm², for the two new faces together.", "The slab's two sides differ, so its energy and stress are their means, and any pair of numbers is in the order of the terminations.", "The slab is bare and stoichiometric. A learned potential (PET-OMat) chose its cut and starting positions, from which r²SCAN relaxed it, with its middle held. A reconstruction may have been missed, and no other thickness was tried."], "values": {"mean_surface_energy_J_per_m2": 1.27, "work_function_eV": [4.54, 4.25], "mean_tensile_surface_stress_averaged_over_directions_N_per_m": 2.0, "outer_atoms_move_out_from_slab_middle_A": [{"Al": -0.02}, {"Al": {"least": -0.23, "greatest": -0.07}}]}, "structure": {"origin_choice": 2, "cell": {"a": 14.336}, "sites": [["V", "16c", 0, 0, 0], ["Al", "16d", 0.5, 0.5, 0.5], ["Al", "48f", 0.2648, 0.125, 0.125], ["Al", "96g", 0.0597, 0.0597, 0.8233]], "relaxed_in": "r²SCAN", "starting_structure": "a calculated one from the Materials Project", "slab": {"atoms": 132, "thickness_A": 15.2, "surface_cell": {"a": 10.14, "b": 14.34, "gamma": 90.0}}}, "ground_state": {"method": "r²SCAN", "program": "dft", "energy_above_hull_meV_per_atom": 25, "magnetic_order": "none"}, "notes_on_the_results": {"notes": ["Another cut of this face gives 1.3 J/m², as the mean of its two sides."]}, "run_times": {"this_property": ["The learned potential PET-OMat, first guess at the structure, which DFT may not use (44 atoms): 8 s on 4 vCPUs (Intel Xeon).", "The learned potential PET-OMat, screening and relaxations of candidate slabs, 5 runs: from 9 s (at most 112 atoms) to 4.3 min (at most 200 atoms, 5 faces) on 16 vCPUs, summing to 9.7 min.", "r²SCAN relaxation in a fixed cell, 5 runs (cell with vacuum): from 2.0 min (88 atoms, 16 k-points, 4 steps) to 17 min (132 atoms, 12 k-points, 5 steps) on 16 vCPUs (AMD EPYC), summing to 47 min.", "r²SCAN single point, 8 runs: from 51 s (44 atoms, 288 k-points) to 9.4 min (132 atoms, 24 k-points, cell with vacuum) on 16 vCPUs, summing to 30 min.", "Together these used 23 vCPU-hours.", "These runs were for 5 cuts of its faces together."]}}